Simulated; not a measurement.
{"formula": "KGdSiTe4", "space_group": "P2_1", "property": "Mössbauer parameters", "of": {"nucleus": "155Gd"}, "method": {"name": "r²SCAN+rVV10", "program": "dft", "known_error": "In our tests its isomer shifts missed 17 measured ones by 0.02 mm/s on average, of a range of 0.7."}, "notes": ["The parameters are for atoms at rest. Velocities are for the γ ray of 86.5 keV. The coupling is eQVzz, for the ground level's tabulated quadrupole moment Q of +1270 mb (Stone, IAEA, INDC(NDS)-0833, 2021).", "The isomer shift is against a source in SmPd₃, from the density at the nucleus by a straight line that is fitted to the measured shifts of 17 sites. Thirteen of those sites are in closely related silicides, and none is in an oxide. In our tests on three metals, Vzz was 0.4 to 1.6 times the measured one.", "Spin–orbit coupling is left out, which can move the gradients at and beside Gd and Te. In our tests it moved some heavy elements' by next to nothing, and Bi's in Bi₂Se₃ by over half.", "The gradients are those of the magnetic state, whose order, uneven filling of the orbitals or slight distortion can give a site a gradient or an asymmetry that the structure's symmetry forbids.", "The remaining notes are on the crystal's structure and ground state.", "The gap in r²SCAN+rVV10 is typically 20 to 30% too narrow, by our tests.", "With spin–orbit coupling a gap in r²SCAN+rVV10 is usually too narrow, so it needn't be nearer the real one than the gap without.", "r²SCAN+rVV10 can choose the wrong magnetic order, or give one to a crystal that really has none."], "caution": "The crystal's structure or ground state is in some doubt; see the notes after the results.", "values": {"sites": {"Gd": {"isomer_shift_mm_per_s": 0.59, "quadrupole_coupling_mm_per_s": -2.65, "Vzz_1e21_V_per_m2": -6.02, "asymmetry": 0.4, "Vzz_axis": "at 38° to its shortest bond (to Te)"}}}, "structure": {"cell": {"a": 7.189, "b": 7.546, "c": 9.318, "beta": 107.84}, "sites": [["K", "2a", 0.2381, 0, 0.0578], ["Gd", "2a", 0.2332, 0.9982, 0.5533], ["Si", "2a", 0.2187, 0.4597, 0.3224], ["Te", "2a", 0.0124, 0.735, 0.2865], ["Te", "2a", 0.0395, 0.7222, 0.731], ["Te", "2a", 0.4185, 0.4539, 0.1473], ["Te", "2a", 0.432, 0.3945, 0.585]], "relaxed_in": "r²SCAN+rVV10", "starting_structure": "a guess, made by putting other elements into another crystal's structure, and relaxing or resizing it with learned potentials"}, "ground_state": {"method": "r²SCAN+rVV10", "program": "dft", "energy_above_hull_meV_per_atom": 10, "magnetic_order": "ferromagnetic", "kind_of_order_is_decided_in_this_method": false}, "notes_on_the_results": {"notes": ["No hyperfine field is given, since in our tests at Eu and Gd its contact part was 3 to 8 times the whole measured field.", "The remaining notes are on the crystal's structure and ground state.", "The magnetic order is undecided, since the lowest states are too close to rank with confidence.", "The gap depends on the order: in r²SCAN+rVV10 and on the same k-points, another state, with opposed spins and no net moment, has a gap that is 0.10 eV wider."]}, "run_times": {"this_property": ["r²SCAN+rVV10 single point with electric field gradients (14 atoms, 96 k-points, spin-polarised): 81 s on 16 vCPUs (AMD EPYC)."]}}